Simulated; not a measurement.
{"material": "amorphous Si₁₁S₅₀Se₃₉", "family": "infrared chalcogenide glasses", "design": {"base": "S", "second": "Se", "second_percent": 39, "third": "Si", "third_percent": 11, "fourth": null, "fourth_percent": 0}, "nominal_atomic_percent": {"S": 50.0, "Se": 39.0, "Si": 11.0}, "method": "One cell of this glass, which learned potentials quenched from the melt and DFT then relaxed. One cell's values scatter about the glass's. The melts were cooled under a load, which was chosen to bring six trial glasses near their measured densities. So fast a quench leaves more disorder than a real glass has, and the composition may really crystallise or unmix. VASP then calculated the cells in r²SCAN+rVV10 at one k-point, without spin. A cell counts as relaxed if no force is over 0.15 eV/Å. A learned potential proposes how the ions follow a strain or a field, and directions in which it slides are pinned. That can leave one cell's modulus a fifth too high. The moduli are Voigt's averages, an upper bound. Neighbours are counted within 0.4 Å of the sum of their covalent radii but not across four-membered rings, and their means are over the atoms. The mean bond length averages each kind of bond's median. The formation energy is from the elements' crystals and molecules, whose runs had their own cutoff and k-meshes, with no correction. The electrons' responses are plain r²SCAN's. The spectrum is of independent electrons on a finer mesh, with the empty bands raised by HSE06's shift. Tauc's line is fitted where α is 100,000 to 400,000 per cm. The index is at 1550 nm, from that spectrum alone. The index leaves out the defects' absorption, below the Tauc gap or under 0.25 eV in r²SCAN. A nearly gapless cell's index can be a fifth from the others'.", "check_against_measurements": {"summary": "Against measurements on chalcogenide films and glasses, this method's mean error, and its root-mean-square error in a change, were: density 3% low and 4% (32 cases, and 1 with no value); Young's modulus 14% low and 20% (32 cases); index 7% high and 11% (18 cases); dielectric constant κ 4% high and 24% (8 cases, and 2 with no value); Tauc gap 22% low and 29% (27 cases). Over amorphous materials of all sorts, they were 1% high and 2% for 50 bond lengths, and 1% high and 13% for 53 coordination numbers. Between like materials the Tauc gap did no better than predicting no change. There were too few cases to judge dielectric constant κ. No formation energy or thermal conductivity was compared.", "properties": {"density": {"bar": "met", "least_change_taken_as_resolved": "10%"}, "Young's modulus": {"bar": "missed, with an error in a change of 20%, against a bar of 13% and 44% for predicting no change", "least_change_taken_as_resolved": "22%"}, "refractive index": {"bar": "missed, with an error in a change of 11%, against a bar of 3.5% and 22% for predicting no change", "least_change_taken_as_resolved": "13%"}, "mean bond length": {"bar": "missed, with an error in a change of 2.7% among films, against a bar of 2% and 22% for predicting no change", "least_change_taken_as_resolved": "4%"}, "mean coordination number": {"bar": "missed, with an error in a change of 13% (15% among films), against a bar of 10% and 69% for predicting no change", "least_change_taken_as_resolved": "17%"}}, "failed": {"Tauc gap, between like materials": "an error in a change of 29%, against a bar of 9% and 24% for predicting no change"}}, "atoms_in_the_cell": {"S": 50, "Se": 39, "Si": 11}, "density_g_per_cm3": 2.891, "youngs_modulus_gpa": 10.111, "mean_coordination": 2.22, "mean_bond_length_angstrom": 2.198, "formation_energy_ev_per_atom": -0.122, "static_dielectric_constant": 5.574, "refractive_index": 2.183, "bulk_modulus_gpa": 8.901, "shear_modulus_gpa": 3.857, "electronic_dielectric_constant": 4.886, "hse06_gap_between_levels_at_gamma_ev": 2.254, "failures": [], "structure_from_the_learned_potential": {"cubic_cell_side_angstrom": 14.236, "positions_angstrom": {"S": [[9.792, 13.911, 0.717], [0.845, 5.069, 8.107], [6.557, 4.449, 5.948], [3.996, 12.317, 4.519], [0.411, 0.431, 13.55], [7.652, 1.747, 2.686], [9.537, 8.042, 0.535], [12.242, 6.428, 14.023], [13.239, 5.311, 4.617], [10.337, 5.133, 3.336], [6.18, 13.761, 0.333], [12.06, 5.265, 10.331], [4.193, 10.692, 7.636], [12.885, 2.458, 8.47], [7.89, 13.913, 11.552], [2.805, 8.752, 13.052], [1.217, 7.524, 12.703], [1.473, 1.946, 0.223], [0.133, 12.32, 11.065], [6.691, 9.34, 9.753], [12.31, 10.151, 13.903], [11.5, 2.442, 13.321], [1.092, 3.736, 13.564], [8.928, 6.628, 9.393], [12.423, 12.904, 8.291], [9.828, 10.455, 8.315], [6.709, 10.297, 1.178], [1.395, 13.083, 2.255], [0.549, 12.403, 5.518], [11.308, 13.789, 11.849], [5.314, 14.177, 7.334], [7.057, 6.982, 3.098], [13.184, 14.008, 0.668], [1.944, 4.487, 3.246], [9.223, 5.348, 12.476], [0.727, 9.549, 1.625], [7.427, 11.521, 2.632], [10.777, 1.244, 3.607], [4.329, 7.696, 12.084], [5.372, 5.931, 2.462], [12.235, 4.196, 3.238], [9.979, 2.393, 10.141], [5.126, 7.988, 5.487], [7.635, 10.179, 4.245], [10.823, 8.42, 11.49], [11.617, 10.59, 5.594], [9.699, 13.403, 6.342], [13.793, 6.987, 3.7], [12.059, 1.082, 5.11], [13.439, 1.944, 10.411]], "Se": [[5.808, 5.392, 0.389], [12.124, 7.658, 7.788], [5.858, 4.151, 11.375], [9.138, 7.679, 5.997], [13.134, 11.195, 9.657], [5.263, 2.88, 4.998], [3.364, 13.111, 1.21], [2.993, 5.098, 5.133], [1.331, 6.326, 2.336], [6.096, 1.668, 1.165], [5.739, 5.038, 7.842], [14.228, 8.368, 11.08], [1.549, 9.714, 3.655], [6.868, 1.168, 4.697], [6.737, 12.682, 8.057], [9.475, 4.395, 1.466], [2.196, 0.042, 9.081], [6.882, 10.362, 11.778], [4.751, 9.668, 2.091], [14.121, 1.496, 4.237], [10.688, 13.389, 2.657], [8.705, 13.946, 8.264], [4.347, 0.881, 9.134], [2.098, 3.784, 6.889], [5.912, 13.889, 12.393], [4.53, 9.407, 9.447], [2.028, 3.503, 11.536], [1.379, 8.415, 9.117], [6.026, 7.44, 13.434], [8.688, 11.736, 11.788], [2.372, 6.349, 9.144], [4.136, 2.651, 12.027], [1.019, 0.326, 5.888], [3.432, 9.249, 6.167], [4.495, 13.98, 3.107], [12.739, 10.05, 1.821], [2.22, 12.275, 10.451], [10.358, 4.297, 7.067], [6.75, 3.432, 9.362]], "Si": [[1.951, 11.993, 3.977], [6.065, 8.785, 3.738], [10.168, 6.486, 7.648], [11.275, 3.709, 9.057], [10.675, 9.144, 6.848], [10.927, 11.89, 7.182], [10.326, 6.389, 10.973], [11.544, 1.614, 11.36], [11.298, 8.305, 13.578], [11.472, 0.368, 13.821], [10.141, 6.043, 0.055]]}}, "structure_relaxed_by_dft": {"cubic_cell_side_angstrom": 14.207, "positions_angstrom": {"S": [[9.752, 14.039, 0.633], [0.914, 4.994, 8.153], [6.521, 4.429, 5.847], [4.059, 12.199, 4.472], [0.465, 0.352, 13.573], [7.666, 1.738, 2.634], [9.613, 8.025, 0.649], [12.308, 6.457, 14.011], [13.041, 5.666, 4.699], [10.097, 4.894, 3.516], [6.149, 13.698, 0.311], [12.013, 5.337, 10.287], [4.223, 10.79, 7.507], [12.783, 2.558, 8.344], [7.982, 13.9, 11.537], [2.824, 8.863, 12.899], [1.223, 7.622, 12.747], [1.527, 1.856, 0.272], [0.178, 12.239, 11.105], [6.726, 9.399, 9.606], [12.341, 10.197, 13.914], [11.673, 2.487, 13.245], [1.171, 3.657, 13.56], [8.821, 6.667, 9.518], [12.457, 12.915, 8.368], [9.803, 10.581, 8.396], [6.609, 10.116, 1.087], [1.398, 12.931, 2.278], [0.647, 12.277, 5.583], [11.375, 13.81, 11.776], [5.323, 14.159, 7.278], [6.977, 6.905, 3.126], [13.161, 13.945, 0.671], [1.571, 4.403, 3.253], [9.254, 5.348, 12.55], [0.784, 9.475, 1.605], [7.32, 11.372, 2.495], [10.749, 1.21, 3.656], [4.314, 7.748, 11.958], [5.392, 5.822, 2.356], [12.01, 4.135, 3.781], [9.955, 2.447, 10.174], [4.975, 7.931, 5.464], [7.469, 10.125, 4.186], [10.828, 8.444, 11.538], [11.537, 10.666, 5.641], [9.713, 13.559, 6.46], [13.497, 7.048, 3.366], [12.071, 0.889, 5.091], [13.443, 2.015, 10.239]], "Se": [[5.958, 5.419, 0.271], [12.002, 7.737, 7.859], [5.88, 4.181, 11.284], [8.993, 7.801, 6.112], [13.116, 11.159, 9.686], [5.236, 2.807, 4.942], [3.357, 13.01, 1.211], [2.85, 4.981, 5.037], [1.231, 6.263, 2.272], [6.113, 1.628, 1.11], [5.774, 4.993, 7.775], [14.174, 8.262, 11.021], [1.606, 9.57, 3.646], [6.872, 1.149, 4.643], [6.744, 12.678, 8.072], [9.582, 4.311, 1.462], [2.192, 14.127, 9.021], [7.088, 10.286, 11.634], [4.624, 9.521, 2.008], [14.109, 1.245, 4.134], [10.568, 13.397, 2.563], [8.656, 13.999, 8.371], [4.31, 0.871, 9.038], [2.132, 3.712, 6.87], [5.975, 13.82, 12.328], [4.557, 9.711, 9.422], [2.014, 3.362, 11.525], [1.44, 8.347, 9.171], [6.033, 7.459, 13.287], [8.827, 11.766, 11.715], [2.454, 6.277, 9.163], [4.19, 2.624, 11.925], [1.093, 0.253, 5.846], [3.346, 9.247, 6.207], [4.49, 13.899, 3.072], [12.82, 10.123, 1.85], [2.249, 12.159, 10.425], [10.178, 4.404, 7.113], [6.756, 3.382, 9.301]], "Si": [[2.003, 11.853, 3.992], [5.918, 8.704, 3.696], [10.027, 6.588, 7.744], [11.192, 3.779, 9.047], [10.583, 9.253, 6.911], [10.912, 11.983, 7.246], [10.294, 6.422, 11.028], [11.595, 1.663, 11.286], [11.339, 8.329, 13.626], [11.501, 0.421, 13.753], [10.222, 6.04, 0.136]]}}, "run_times": ["melt and quench on a learned NEP in LAMMPS, and an anneal on PET-MAD-S 1.6, 6 runs (100 atoms): 902 to 1,665 s each on 4 vCPUs (AMD EPYC).", "r²SCAN+rVV10 relaxation in VASP, 6 runs (100 atoms): 304 to 2,735 s each on 16 vCPUs (AMD EPYC, Intel Xeon).", "r²SCAN response to a field in VASP, 4 runs (100 atoms): 1,771 to 2,663 s each on 16 vCPUs (AMD EPYC).", "r²SCAN+rVV10 force constants in VASP, 4 runs (100 atoms): 668 to 1,065 s each on 16 vCPUs (AMD EPYC).", "r²SCAN+rVV10 elastic constants in VASP, 5 runs (100 atoms): 752 to 2,682 s each on 16 vCPUs (AMD EPYC, Intel Xeon).", "HSE06 levels in VASP, 4 runs (100 atoms): 183 to 306 s each on 16 vCPUs (AMD EPYC).", "r²SCAN optical spectrum in VASP, 4 runs (100 atoms): 454 to 725 s each on 16 vCPUs (AMD EPYC, Intel Xeon).", "r²SCAN+rVV10 elastic constants in VASP, with no result: 810 s on 16 vCPUs (Intel Xeon)."]}